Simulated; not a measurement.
{"formula": "C8H4O6U", "space_group": "C2/c", "property": "orbital make-up of the electronic states", "method": {"name": "r²SCAN+rVV10, with Löwdin's projections of the states", "program": "our DFT code", "known_error": "In our tests on 61 crystals, our DFT code and VASP agreed within 0.05 eV on a centre and 1 point on a share nine times in ten, but another choice of orbitals often changes a share by 10 to 60% of itself, and typically moves a centre by 0.1 eV, or by 0.3 for an early metal's d and 0.7 for a metal's p."}, "notes": ["Our DFT code projects the states on free atoms' orbitals, made orthogonal by Löwdin's method, and our own script averages over energy, so counts and shares are approximate.", "A shell's centre is the mean energy of the middle 80% of its filled states, over all its element's atoms, and its marks are the means around their 10% and 90% points. Its count includes its share of the bonds, so a formally empty shell has one too.", "What a shell has below the lowest energy that is counted, as in the 2s bands of N, O and F, is left out, so its count can be short.", "Energies are from the valence-band top, and states are counted down to −12 eV. A shell may have gaps between its marks, so its centre is a mean and needn't be a level. Weight in a distant band can pull a mark far out, and the centre too.", "In reality the 5f states of U are much changed by spin–orbit coupling and by correlation, which are left out, so their figures are only a rough guide.", "The shares of the highest filled and the lowest empty state are means over any states that are degenerate with them. Those within 0.3 eV can differ, since a flatter band nearby can outweigh that state.", "The rest of the states lies in shells that aren't named, such as most elements' outer s, or in no orbital, as between the atoms. Most metals' empty p shells aren't projected on, so their neighbours' counts and shares take in part of that weight.", "The d shell of U is wide enough to take in part of the neighbours' states, so its weight in the filled states can be too high.", "The remaining notes are on the crystal's structure and ground state.", "The gap in r²SCAN+rVV10 is typically 20 to 30% too narrow, by our tests.", "With spin–orbit coupling a gap in r²SCAN+rVV10 is usually too narrow, so it needn't be nearer the real one than the gap without."], "values": {"filled_shells": {"U 6d": {"electrons_per_atom": 1.7, "centre_eV": -3.87, "lower_mark_eV": -7.6, "upper_mark_eV": -2.0}, "U 5f": {"electrons_per_atom": 2.6, "centre_eV": -1.98, "lower_mark_eV": -4.6, "upper_mark_eV": -0.8}, "H 1s": {"electrons_per_atom": 0.7, "centre_eV": -5.13, "lower_mark_eV": -9.5, "upper_mark_eV": -2.5}, "C 2p": {"electrons_per_atom": 2.6, "centre_eV": -4.45, "lower_mark_eV": -9.3, "upper_mark_eV": -0.6}, "O 2p": {"electrons_per_atom": 4.5, "centre_eV": -3.11, "lower_mark_eV": -7.0, "upper_mark_eV": -1.1}}, "shares_within_0.3_eV_of_the_valence_band_top_percent": {"C 2p": 92, "O 2p": 6, "U 5f": 1, "the rest": 1}, "shares_within_0.3_eV_of_the_conduction_band_bottom_percent": {"U 5f": 94, "O 2p": 2, "C 2p": 2, "the rest": 1}, "shares_of_the_highest_filled_state_percent": {"C 2p": 94, "O 2p": 4, "U 5f": 1, "the rest": 1}, "shares_of_the_lowest_empty_state_percent": {"U 5f": 99, "C 2p": 1}}, "structure": {"cell": {"a": 6.108, "b": 8.457, "c": 16.765, "beta": 93.44}, "sites": [["U", "4a", 0, 0, 0], ["H", "4e", 0, 0.2017, 0.25], ["H", "4e", 0, 0.7881, 0.25], ["H", "8f", 0.0951, 0.3587, 0.6292], ["C", "4e", 0, 0.3296, 0.25], ["C", "4e", 0, 0.6598, 0.25], ["C", "8f", 0.0524, 0.4127, 0.182], ["C", "8f", 0.0541, 0.4221, 0.6823], ["C", "8f", 0.1047, 0.3277, 0.1084], ["O", "8f", 0.0651, 0.1814, 0.1031], ["O", "8f", 0.153, 0.1386, 0.5601], ["O", "8f", 0.1881, 0.4056, 0.0531]], "relaxed_in": "r²SCAN+rVV10", "starting_structure": "a measured one from the Crystallography Open Database"}, "ground_state": {"method": "r²SCAN+rVV10", "program": "our DFT code", "energy_above_hull_meV_per_atom": 166, "magnetic_order": "none"}, "run_times": {"this_property": ["Our DFT code, r²SCAN+rVV10 single point with density of states (38 atoms, 75 k-points, 484-point k-mesh for the density of states): 71 s on 16 vCPUs (AMD EPYC)."]}}